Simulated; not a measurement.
{"material": "amorphous SiO₂/largely crystalline HfO₂ with an oxide layer of 50% In and 50% Li", "family": "dipole layers between amorphous silica and largely crystalline hafnia", "design": {"dopant": "Li", "codopant": "In", "share": 50}, "added_cations_1e14_per_cm2": {"In": 3.63, "Li": 3.63}, "method": "Learned potentials made this structure. NEP89 quenched the two films, and PET-MAD relaxed them, and then, with every mass set to 25 u, melted the middle of the stack at 5000 K, held it at 3200 K for 4.5 ps, cooled it to 1400 K in 9 ps and then to 100 K, and relaxed it. r²SCAN at 500 eV (PAW, Γ point, dipole correction) then relaxed it for up to 12 steps, towards 0.12 eV/Å. Atoms tagged 0 stayed where the potentials put them, and those tagged 2 moved as one body. The undoped stacks' and crystalline oxides' values were calculated beforehand in the DFT code, with the same PAW files. A threshold shift is the vacuum step of a blank, which is the same stack with a layer of HfO₂, less this stack's.", "check_against_measurements": "This method missed its check: for six elements, differences between mean shifts were 0.32 V off, where 0.25 was allowed and predicting no change gives 0.44. That supports a large change's direction, and not its size. The other quantities are unchecked. No measured shift was compared for In. No measured shift was compared for Li.", "limits": "There is no silicon channel, gate metal or fixed charge, and the layer was put at the interface by hand. The potentials have no explicit long-range electrostatics. PET-MAD's energies favour large dipoles more than r²SCAN's do, so it probably exaggerates differences between layers. The slab's free faces can set its gap. The melt's height is fixed by an assumed volume for each oxide, which the added thickness mostly repeats.", "note": "This is one small glass. Its step scatters from glass to glass by 0.6 to 1.2 V, depending on the layer, so only the mean of many is a prediction. A state's shares are as the DFT code divides it among the atoms, and another division would give other shares.", "zero_of_the_shifts": "The blank only adds HfO₂ to HfO₂, which should shift nothing, yet its vacuum step lies 0.26 ± 0.05 V from that of the stack with no layer, for an unknown cause. So the zero of these shifts is unsure by about that much, and those from the blank were mostly more negative than the measured ones.", "threshold_shift_of_all_cells_V": {"mean": -0.662, "standard_error": 0.074, "cells": 127, "mean_from_the_stack_with_no_layer": -0.394}, "r2SCAN": {"vacuum_step_hafnia_less_silica_eV": -1.751, "slab_gap_eV": 3.954, "highest_filled_state_shares": {"Si": 0.03, "O": 0.93, "Hf": 0.01, "In": 0.0, "Li": 0.02}, "lowest_empty_state_shares": {"Si": 0.02, "O": 0.53, "Hf": 0.13, "In": 0.28, "Li": 0.04}, "threshold_shift_V": 0.146, "largest_force_left_eV_per_angstrom": 0.086, "dopants": {"In": {"effective_coordination_number": 4.6, "oxygen_bond_angstrom": 2.101, "share_of_its_oxygens_on_Si": 0.37, "share_of_its_oxygens_on_Hf": 0.63}, "Li": {"effective_coordination_number": 2.45, "oxygen_bond_angstrom": 1.953, "share_of_its_oxygens_on_Si": 0.44, "share_of_its_oxygens_on_Hf": 0.67}}, "Si_O_Si_bridges": 43, "oxygens_on_one_Si": 10, "O_O_bonds": 0}, "structure_from_the_learned_potentials": {"cell_angstrom": [10.5, 10.5, 28.0], "elements": "Si Si O O Si O O Si O Si Si Si O O O O Si Si O O O O Si O O O O O Si O Si O O O O O Si O Si O Si O O O O O O O O O Si O Si Si Si Si O Si O O O O O Si Si O O O O O O Si O Hf O Hf O O O O O O O O O Hf O Hf Hf O O O O O O Hf Hf O Hf Hf O O O O O O Hf Hf O Hf Hf Hf O O Hf O Hf O O Hf O Hf O O Hf Hf O Hf O O O O O O Hf O O O O Hf O Hf O O In O O O O Li In O Li Li In O Li O O In", "tags": "0110000100011010001011010101101001010110101110000001011100011110110101012221211111212112122112121111211222211121222122222222121122211122112211111111111111111111", "positions_angstrom": [[4.136, 7.156, 6.236], [8.044, 10.249, 12.152], [7.478, 3.184, 11.142], [8.192, 3.64, 8.554], [0.783, 10.255, 5.888], [3.46, 0.611, 8.92], [5.888, 6.121, 8.455], [4.204, 7.773, 11.991], [10.328, 5.417, 7.833], [1.398, 2.364, 6.381], [1.23, 7.497, 5.807], [6.957, 7.467, 12.895], [8.793, 9.402, 10.96], [1.045, 3.868, 5.957], [2.529, 2.771, 9.822], [9.166, 0.664, 8.753], [3.33, 0.616, 7.313], [4.938, 7.411, 8.851], [5.416, 6.953, 12.733], [4.761, 0.127, 6.773], [5.378, 2.357, 12.857], [9.839, 5.142, 13.62], [5.347, 4.935, 7.432], [3.028, 0.901, 11.631], [4.253, 4.158, 8.342], [7.215, 9.1, 13.074], [7.31, 9.97, 6.989], [1.428, 6.384, 9.732], [8.989, 7.816, 10.84], [4.71, 5.647, 6.117], [8.663, 3.604, 10.128], [0.608, 2.029, 7.762], [0.932, 1.259, 5.252], [1.042, 0.61, 9.961], [3.703, 7.352, 7.795], [3.548, 4.883, 10.78], [5.804, 9.42, 7.057], [5.146, 2.685, 10.314], [10.088, 5.546, 12.08], [8.168, 1.87, 6.607], [10.47, 1.497, 9.16], [9.794, 10.191, 6.484], [7.537, 6.781, 14.214], [6.876, 0.7, 11.47], [2.784, 6.943, 12.121], [0.265, 6.257, 5.364], [1.03, 7.616, 7.436], [5.348, 8.243, 5.989], [2.071, 10.156, 6.906], [5.714, 8.797, 8.561], [7.937, 3.423, 6.981], [9.96, 2.64, 10.178], [8.584, 0.428, 7.231], [2.572, 1.158, 10.167], [3.906, 3.601, 9.805], [2.245, 5.852, 11.036], [6.418, 3.913, 6.804], [10.377, 4.962, 6.27], [2.784, 7.264, 5.379], [4.46, 7.587, 10.375], [10.106, 7.166, 11.855], [9.235, 4.964, 10.831], [9.141, 0.372, 13.116], [0.256, 6.779, 8.601], [6.217, 2.204, 11.479], [7.611, 7.138, 11.41], [2.973, 2.084, 6.683], [9.5, 7.493, 9.32], [0.846, 8.879, 5.037], [1.16, 5.036, 11.97], [8.918, 4.305, 6.026], [7.911, 2.11, 16.07], [3.487, 0.35, 22.899], [10.106, 7.347, 21.436], [5.973, 2.098, 21.136], [8.426, 5.585, 18.802], [5.97, 5.597, 21.143], [4.589, 7.386, 19.336], [4.106, 9.148, 12.742], [6.658, 2.224, 17.216], [4.55, 3.828, 19.327], [2.232, 1.113, 14.322], [0.721, 9.096, 21.143], [1.904, 9.196, 17.116], [0.719, 5.598, 21.149], [0.685, 7.462, 17.331], [3.106, 4.175, 14.297], [2.194, 2.098, 22.528], [5.879, 0.064, 16.994], [8.735, 3.846, 22.904], [8.696, 2.103, 20.94], [7.267, 7.28, 19.101], [9.705, 0.434, 19.306], [3.449, 2.105, 20.944], [4.595, 0.463, 18.805], [10.106, 3.848, 21.433], [3.132, 2.058, 18.816], [2.003, 3.78, 19.08], [0.498, 3.849, 17.611], [8.205, 2.035, 18.945], [5.971, 9.097, 21.14], [7.258, 0.272, 18.783], [9.751, 3.84, 19.261], [3.447, 9.096, 20.947], [3.484, 3.847, 22.902], [8.693, 5.597, 20.947], [2.192, 5.596, 22.532], [3.23, 9.149, 18.781], [9.547, 5.422, 17.062], [8.398, 9.04, 18.752], [2.192, 9.096, 22.531], [2.595, 2.626, 15.47], [8.735, 0.35, 22.894], [8.734, 7.348, 22.906], [7.442, 9.096, 22.528], [2.078, 7.443, 18.939], [10.11, 0.348, 21.427], [6.294, 3.846, 22.953], [3.444, 5.597, 20.946], [7.443, 2.098, 22.524], [3.484, 7.347, 22.901], [4.859, 0.348, 21.429], [6.296, 0.35, 22.953], [1.044, 3.846, 22.959], [3.029, 5.616, 18.871], [7.441, 5.596, 22.531], [4.014, 2.792, 17.014], [5.632, 3.99, 17.667], [1.046, 0.349, 22.954], [1.044, 7.35, 22.963], [6.293, 7.348, 22.956], [0.855, 3.675, 15.587], [4.516, 8.847, 17.181], [9.222, 2.214, 17.127], [4.856, 3.847, 21.428], [8.696, 9.094, 20.945], [9.773, 9.079, 17.272], [1.573, 5.547, 17.448], [0.722, 2.099, 21.14], [4.856, 7.345, 21.43], [1.568, 1.982, 17.293], [5.785, 7.284, 17.7], [4.417, 5.668, 17.385], [9.819, 7.238, 19.15], [1.428, 5.399, 14.455], [2.103, 0.322, 19.219], [0.907, 7.097, 15.396], [6.937, 5.588, 17.11], [7.208, 3.88, 19.047], [0.534, 0.77, 13.121], [4.136, 0.607, 13.341], [7.592, 0.591, 15.696], [8.383, 9.844, 14.63], [4.436, 4.052, 13.026], [8.444, 5.305, 15.241], [4.697, 0.37, 15.416], [3.279, 9.526, 15.758], [7.816, 3.363, 15.111], [7.02, 8.835, 17.126], [0.55, 0.217, 17.731]]}, "structure_after_r2SCAN": {"cell_angstrom": [10.5, 10.5, 28.0], "elements": "Si Si O O Si O O Si O Si Si Si O O O O Si Si O O O O Si O O O O O Si O Si O O O O O Si O Si O Si O O O O O O O O O Si O Si Si Si Si O Si O O O O O Si Si O O O O O O Si O Hf O Hf O O O O O O O O O Hf O Hf Hf O O O O O O Hf Hf O Hf Hf O O O O O O Hf Hf O Hf Hf Hf O O Hf O Hf O O Hf O Hf O O Hf Hf O Hf O O O O O O Hf O O O O Hf O Hf O O In O O O O Li In O Li Li In O Li O O In", "tags": "0110000100011010001011010101101001010110101110000001011100011110110101012221211111212112122112121111211222211121222122222222121122211122112211111111111111111111", "positions_angstrom": [[4.136, 7.156, 6.236], [7.981, 10.261, 12.086], [7.478, 3.249, 11.151], [8.192, 3.64, 8.554], [0.783, 10.255, 5.888], [3.46, 0.611, 8.92], [5.888, 6.121, 8.455], [4.143, 7.752, 11.969], [10.328, 5.417, 7.833], [1.398, 2.364, 6.381], [1.23, 7.497, 5.807], [6.89, 7.504, 12.767], [8.736, 9.427, 10.892], [1.045, 3.868, 5.957], [2.508, 2.79, 9.778], [9.166, 0.664, 8.753], [3.33, 0.616, 7.313], [4.938, 7.411, 8.851], [5.367, 6.926, 12.683], [4.761, 0.127, 6.773], [5.364, 2.381, 12.814], [9.678, 5.091, 13.44], [5.347, 4.935, 7.432], [3.072, 0.934, 11.548], [4.253, 4.158, 8.342], [7.056, 9.137, 12.919], [7.31, 9.97, 6.989], [1.429, 6.392, 9.711], [8.941, 7.846, 10.762], [4.71, 5.647, 6.117], [8.655, 3.62, 10.107], [0.608, 2.029, 7.762], [0.932, 1.259, 5.252], [1.026, 0.623, 9.96], [3.703, 7.352, 7.795], [3.523, 4.866, 10.79], [5.804, 9.42, 7.057], [5.153, 2.719, 10.284], [10.015, 5.576, 11.962], [8.168, 1.87, 6.607], [10.456, 1.51, 9.156], [9.794, 10.191, 6.484], [7.547, 6.915, 14.095], [6.872, 0.756, 11.388], [2.737, 6.913, 12.11], [0.265, 6.257, 5.364], [1.03, 7.616, 7.436], [5.348, 8.243, 5.989], [2.071, 10.156, 6.906], [5.714, 8.797, 8.561], [7.937, 3.423, 6.981], [9.941, 2.64, 10.189], [8.584, 0.428, 7.231], [2.55, 1.182, 10.119], [3.894, 3.605, 9.791], [2.217, 5.838, 11.01], [6.418, 3.913, 6.804], [10.377, 4.962, 6.27], [2.784, 7.264, 5.379], [4.415, 7.583, 10.359], [10.048, 7.197, 11.784], [9.223, 5.029, 10.67], [9.073, 0.298, 13.102], [0.256, 6.779, 8.601], [6.22, 2.253, 11.451], [7.548, 7.159, 11.293], [2.973, 2.084, 6.683], [9.49, 7.53, 9.259], [0.846, 8.879, 5.037], [1.09, 5.047, 11.906], [8.918, 4.305, 6.026], [7.674, 2.048, 15.718], [3.245, 0.316, 22.534], [9.865, 7.314, 21.07], [5.731, 2.064, 20.77], [8.196, 5.546, 18.454], [5.729, 5.563, 20.777], [4.36, 7.341, 18.97], [4.009, 9.113, 12.739], [6.454, 2.182, 16.904], [4.326, 3.819, 18.978], [2.061, 0.974, 14.1], [0.48, 9.062, 20.778], [1.684, 9.172, 16.767], [0.478, 5.564, 20.783], [0.479, 7.436, 16.972], [2.998, 4.096, 14.078], [1.952, 2.065, 22.162], [5.673, 0.026, 16.745], [8.494, 3.813, 22.539], [8.454, 2.069, 20.574], [7.035, 7.235, 18.752], [9.49, 0.395, 18.936], [3.207, 2.071, 20.578], [4.385, 0.413, 18.553], [9.865, 3.814, 21.067], [2.898, 2.017, 18.489], [1.778, 3.748, 18.732], [0.292, 3.817, 17.264], [7.99, 2.013, 18.582], [5.73, 9.063, 20.775], [7.052, 0.23, 18.459], [9.519, 3.786, 18.904], [3.206, 9.062, 20.581], [3.243, 3.813, 22.536], [8.452, 5.563, 20.582], [1.951, 5.562, 22.167], [3.001, 9.113, 18.425], [9.36, 5.383, 16.747], [8.186, 8.988, 18.39], [1.951, 9.062, 22.165], [2.421, 2.519, 15.182], [8.494, 0.316, 22.529], [8.492, 7.314, 22.54], [7.2, 9.062, 22.163], [1.855, 7.404, 18.572], [9.868, 0.314, 21.062], [6.052, 3.812, 22.588], [3.202, 5.563, 20.58], [7.202, 2.065, 22.159], [3.242, 7.313, 22.535], [4.618, 0.314, 21.064], [6.055, 0.316, 22.588], [0.802, 3.812, 22.594], [2.823, 5.577, 18.502], [7.2, 5.562, 22.165], [3.806, 2.747, 16.731], [5.413, 3.95, 17.323], [0.805, 0.315, 22.588], [0.802, 7.316, 22.598], [6.052, 7.314, 22.591], [0.686, 3.606, 15.264], [4.308, 8.825, 16.839], [9.002, 2.172, 16.753], [4.614, 3.813, 21.063], [8.454, 9.06, 20.58], [9.539, 9.043, 16.873], [1.382, 5.509, 17.075], [0.48, 2.066, 20.775], [4.615, 7.312, 21.064], [1.349, 1.938, 16.974], [5.569, 7.246, 17.342], [4.209, 5.633, 17.019], [9.586, 7.223, 18.79], [1.34, 5.35, 14.261], [1.87, 0.277, 18.861], [0.766, 7.095, 15.062], [6.736, 5.544, 16.762], [6.977, 3.852, 18.706], [0.452, 0.628, 13.017], [4.124, 0.607, 13.207], [7.329, 0.526, 15.386], [8.294, 9.661, 14.595], [4.36, 4.059, 12.86], [8.235, 5.232, 14.956], [4.448, 0.472, 15.25], [3.042, 9.517, 15.382], [7.55, 3.314, 14.778], [6.817, 8.795, 16.793], [0.322, 0.181, 17.353]]}, "run_times": ["melt and quench of 2 cells with the learned potential PET-MAD, 64 runs (160 atoms): 4,083 to 8,524 s each on 4 vCPUs (AMD EPYC).", "r²SCAN relaxation, 127 runs (160 atoms): 105 to 904 s each on 16 vCPUs (AMD EPYC, Intel Xeon).", "HSE06 single point, 4 runs (160 atoms): 442 to 1,433 s each on 16 vCPUs (AMD EPYC, Intel Xeon)."]}